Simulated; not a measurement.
{"material": "AlN/Al₀.₆₈₇₅Ga₀.₃₁₂₅N on Al₀.₆₈₇₅Ga₀.₃₁₂₅N(0001)", "family": "junctions of wurtzite nitrides and oxides", "design": {"substrate": "Al0.6875Ga0.3125N", "face": "0001", "first": "AlN", "second": "Al0.6875Ga0.3125N"}, "junction": "AlN/Al₀.₆₈₇₅Ga₀.₃₁₂₅N on Al₀.₆₈₇₅Ga₀.₃₁₂₅N(0001)", "substrate": "Al0.6875Ga0.3125N", "face": "0001", "method": "VASP. Each layer is strained to the substrate's lattice and relaxed in r²SCAN+rVV10. Its band edges are HSE06's, plus the shift that spin–orbit coupling gives the valence edge in r²SCAN. A superlattice of the two, relaxed in r²SCAN, lines them up. An alloy's conduction edge is the centre of its lowest unfolded valley.", "check_against_measurements": {"summary": "Against ten measured wurtzite junctions, all with GaN or ZnO as one side, changes in the barrier for holes were worse than predicting none. That comes from ScAlN on GaN, which missed a second-hand value (Jin et al., 2020, as quoted by Lonergan et al., 2026) by 0.79 eV. Our DFT code gives the same barrier within 0.01, and the cause is unchecked. Scandium was left out of these rules after that was seen. The other nine missed by 0.07 on average, where their measured barriers average only 0.11 and none is over 0.25, so they miss the bar too. Of four barriers for electrons, two came out at about half the measured value, and one at over twice it. Larger barriers are unchecked, and the gaps weren't scored.", "properties": {"barrier for electrons": {"bar": "missed, with only four measured junctions against the six needed, which were 0.18 eV off on barriers that average 0.33", "least_change_taken_as_resolved": "0.35 eV"}, "barrier for holes": {"bar": "missed, with an error in a change of 0.25 eV, or 0.09 without one junction with scandium, where predicting no change has 0.17 and the bar is half of that", "least_change_taken_as_resolved": "0.35 eV"}}, "failed": {"barrier for holes, counting one junction with scandium, which was then left out of the family": "an error in a change of 0.25 eV, against a bar of 0.09 and 0.17 for predicting no change"}}, "limits": "The atoms are at rest and the interfaces abrupt. Each layer is taken as coherent and uniform, whether or not it could be grown so. This method's gaps are mostly too small, by up to about 0.3 eV in cubic III–V compounds, 0.5 in cubic II–VI ones and 0.9 in ZnO, so it can close a narrow gap that is really open. On this polar face the layers' polarisation gives them fields. The barriers are the steps at the interfaces, without those. An alloy's small cell can split its top valence bands without any strain, which lifts its valence edge. The small cell also mixes the valleys, so the conduction edge can lie 0.3 eV above the cell's lowest level, and is then uncertain by about 0.1. The line-up is the mean over two cuts of the alloy's cell, of which the first is shown.", "definition": "A barrier is the step in energy that a carrier meets in passing from the first layer into the second, as the mean of the superlattice's two interfaces. For electrons it is the second layer's conduction edge less the first's, and for holes the first layer's valence edge less the second's.", "barriers_eV": {"HSE06": {"electrons": -0.558, "holes": -0.152}, "HSE06 with spin–orbit coupling": {"electrons": -0.558, "holes": -0.154}}, "alignment_as_calculated": "of type I, with both carriers in the second layer, though its smaller barrier is near enough to zero for the method's error to change the type", "fields_along_0001_in_the_superlattices_layers_MV_per_cm": [2.1, -2.4], "first_layer": {"material": "AlN", "cell": "four atoms", "unstrained_a_by_Vegards_law_A": 3.102, "mean_strain_in_plane_percent": 0.81, "strain_along_growth_axis_percent": -0.46, "mean_tensile_stress_in_plane_GPa": 3.9, "mean_bond_lengths_A": {"Al–N": 1.896}, "band_gap_eV": {"HSE06": 5.461, "HSE06 with spin–orbit coupling": 5.461}, "HSE06_valleys_above_conduction_edge_eV": {"Γ": [0.0], "U": [0.79, 0.79, 0.79], "K": [0.88], "M": [1.56, 1.56, 1.56]}, "r2SCAN_splitting_of_top_two_valence_bands_eV": 0.327, "structure_before_relaxing": {"cell_A": [[3.127, 0.0, 0.0], [-1.564, 2.708, 0.0], [0.0, 0.0, 4.946]], "symbols": ["Al", "N", "Al", "N"], "positions_A": [[-0.0, 1.805, 1.237], [-0.0, 1.805, 3.091], [1.564, 0.903, 3.71], [1.564, 0.903, 0.618]]}, "structure_after_relaxing": {"cell_A": [[3.127, 0.0, 0.0], [-1.564, 2.708, 0.0], [0.0, 0.0, 4.947]], "symbols": ["Al", "N", "Al", "N"], "positions_A": [[0.0, 1.805, 1.215], [-0.0, 1.805, 3.114], [1.564, 0.903, 3.688], [1.564, 0.903, 0.64]]}}, "second_layer": {"material": "Al0.6875Ga0.3125N", "cell": "one special quasirandom structure of 32 atoms", "unstrained_a_by_Vegards_law_A": 3.127, "mean_strain_in_plane_percent": 0.0, "strain_along_growth_axis_percent": 0.16, "mean_tensile_stress_in_plane_GPa": 0.3, "mean_bond_lengths_A": {"Al–N": 1.892, "Ga–N": 1.942}, "band_gap_eV": {"HSE06": 4.751, "HSE06 with spin–orbit coupling": 4.749}, "HSE06_valleys_above_conduction_edge_eV": {"Γ": [0.0], "U": [1.2, 1.2, 1.2], "K": [1.55], "M": [2.0, 2.02, 2.0]}, "r2SCAN_splitting_of_top_two_valence_bands_by_strain_and_the_cells_low_symmetry_eV": 0.019, "structure_before_relaxing": {"cell_A": [[6.254, 0.0, 0.0], [-3.127, 5.416, 0.0], [0.0, 0.0, 10.072]], "symbols": ["Al", "N", "Al", "N", "Al", "N", "Ga", "N", "Al", "N", "Al", "N", "Al", "N", "Ga", "N", "Al", "N", "Ga", "N", "Al", "N", "Ga", "N", "Ga", "N", "Al", "N", "Al", "N", "Al", "N"], "positions_A": [[-0.0, 1.805, 1.259], [-0.0, 1.805, 3.148], [1.564, 0.903, 3.777], [1.564, 0.903, 0.63], [-0.0, 1.805, 6.295], [-0.0, 1.805, 8.184], [1.564, 0.903, 8.813], [1.564, 0.903, 5.666], [-1.564, 4.513, 1.259], [-1.564, 4.513, 3.148], [-0.0, 3.611, 3.777], [-0.0, 3.611, 0.63], [-1.564, 4.513, 6.295], [-1.564, 4.513, 8.184], [-0.0, 3.611, 8.813], [-0.0, 3.611, 5.666], [3.127, 1.805, 1.259], [3.127, 1.805, 3.148], [4.69, 0.903, 3.777], [4.69, 0.903, 0.63], [3.127, 1.805, 6.295], [3.127, 1.805, 8.184], [4.69, 0.903, 8.813], [4.69, 0.903, 5.666], [1.564, 4.513, 1.259], [1.564, 4.513, 3.148], [3.127, 3.611, 3.777], [3.127, 3.611, 0.63], [1.564, 4.513, 6.295], [1.564, 4.513, 8.184], [3.127, 3.611, 8.813], [3.127, 3.611, 5.666]]}, "structure_after_relaxing": {"cell_A": [[6.254, 0.0, 0.0], [-3.127, 5.416, 0.0], [0.0, 0.0, 10.088]], "symbols": ["Al", "N", "Al", "N", "Al", "N", "Ga", "N", "Al", "N", "Al", "N", "Al", "N", "Ga", "N", "Al", "N", "Ga", "N", "Al", "N", "Ga", "N", "Ga", "N", "Al", "N", "Al", "N", "Al", "N"], "positions_A": [[0.004, 1.806, 1.271], [0.034, 1.827, 3.164], [1.565, 0.902, 3.769], [1.563, 0.899, 0.699], [0.007, 1.808, 6.266], [0.006, 1.805, 8.149], [1.564, 0.899, 8.821], [1.567, 0.902, 5.67], [-1.568, 4.511, 1.269], [-1.566, 4.512, 3.176], [-0.006, 3.61, 3.78], [-0.036, 3.591, 0.676], [-1.566, 4.514, 6.266], [-1.599, 4.497, 8.16], [-0.006, 3.611, 8.809], [-0.002, 3.612, 5.679], [3.125, 1.813, 1.258], [3.092, 1.83, 3.153], [4.687, 0.91, 3.787], [4.692, 0.942, 0.681], [3.119, 1.81, 6.28], [3.121, 1.845, 8.172], [4.69, 0.905, 8.807], [4.687, 0.904, 5.739], [1.571, 4.506, 1.264], [1.566, 4.474, 3.213], [3.133, 3.608, 3.783], [3.167, 3.592, 0.618], [1.566, 4.505, 6.278], [1.597, 4.491, 8.177], [3.131, 3.61, 8.806], [3.129, 3.608, 5.675]]}}, "superlattice_before_relaxing": {"cell_A": [[6.254, 0.0, 0.0], [-3.127, 5.416, 0.0], [0.0, 0.0, 29.973]], "symbols": ["Al", "N", "Al", "N", "Al", "N", "Al", "N", "Al", "N", "Al", "N", "Al", "N", "Al", "N", "Al", "N", "Al", "N", "Al", "N", "Al", "N", "Al", "N", "Al", "N", "Al", "N", "Al", "N", "Al", "N", "Al", "N", "Al", "N", "Al", "N", "Al", "N", "Al", "N", "Al", "N", "Al", "N", "Al", "N", "Al", "N", "Al", "N", "Ga", "N", "Al", "N", "Al", "N", "Al", "N", "Ga", "N", "Al", "N", "Ga", "N", "Al", "N", "Ga", "N", "Ga", "N", "Al", "N", "Al", "N", "Al", "N", "Al", "N", "Al", "N", "Al", "N", "Al", "N", "Al", "N", "Ga", "N", "Ga", "N", "Al", "N"], "positions_A": [[0.0, 1.805, 1.215], [0.0, 1.805, 3.114], [1.564, 0.903, 3.688], [1.564, 0.903, 0.64], [0.0, 1.805, 6.162], [0.0, 1.805, 8.061], [1.564, 0.903, 8.635], [1.564, 0.903, 5.587], [0.0, 1.805, 11.109], [0.0, 1.805, 13.008], [1.564, 0.903, 13.582], [1.564, 0.903, 10.534], [-1.564, 4.513, 1.215], [-1.564, 4.513, 3.114], [0.0, 3.611, 3.688], [0.0, 3.611, 0.64], [-1.564, 4.513, 6.162], [-1.564, 4.513, 8.061], [0.0, 3.611, 8.635], [0.0, 3.611, 5.587], [-1.564, 4.513, 11.109], [-1.564, 4.513, 13.008], [0.0, 3.611, 13.582], [0.0, 3.611, 10.534], [3.127, 1.805, 1.215], [3.127, 1.805, 3.114], [4.69, 0.903, 3.688], [4.69, 0.903, 0.64], [3.127, 1.805, 6.162], [3.127, 1.805, 8.061], [4.69, 0.903, 8.635], [4.69, 0.903, 5.587], [3.127, 1.805, 11.109], [3.127, 1.805, 13.008], [4.69, 0.903, 13.582], [4.69, 0.903, 10.534], [1.564, 4.513, 1.215], [1.564, 4.513, 3.114], [3.127, 3.611, 3.688], [3.127, 3.611, 0.64], [1.564, 4.513, 6.162], [1.564, 4.513, 8.061], [3.127, 3.611, 8.635], [3.127, 3.611, 5.587], [1.564, 4.513, 11.109], [1.564, 4.513, 13.008], [3.127, 3.611, 13.582], [3.127, 3.611, 10.534], [0.004, 1.806, 16.112], [0.034, 1.827, 18.005], [1.565, 0.902, 18.61], [1.563, 0.899, 15.54], [0.007, 1.808, 21.107], [0.006, 1.805, 22.99], [1.564, 0.899, 23.662], [1.567, 0.902, 20.511], [-1.568, 4.511, 16.11], [-1.566, 4.512, 18.017], [-0.006, 3.61, 18.622], [-0.036, 3.591, 15.517], [-1.566, 4.514, 21.107], [-1.599, 4.497, 23.001], [-0.006, 3.611, 23.65], [-0.002, 3.612, 20.52], [3.125, 1.813, 16.099], [3.092, 1.83, 17.994], [4.687, 0.91, 18.628], [4.692, 0.942, 15.522], [3.119, 1.81, 21.121], [3.121, 1.845, 23.013], [4.69, 0.905, 23.648], [4.687, 0.904, 20.58], [1.571, 4.506, 16.105], [1.566, 4.474, 18.054], [3.133, 3.608, 18.624], [3.167, 3.592, 15.46], [1.566, 4.505, 21.119], [1.597, 4.491, 23.018], [3.131, 3.61, 23.647], [3.129, 3.608, 20.517], [0.004, 1.806, 26.2], [0.034, 1.827, 28.093], [1.565, 0.902, 28.697], [1.563, 0.899, 25.627], [-1.568, 4.511, 26.198], [-1.566, 4.512, 28.104], [-0.006, 3.61, 28.709], [-0.036, 3.591, 25.605], [3.125, 1.813, 26.187], [3.092, 1.83, 28.082], [4.687, 0.91, 28.716], [4.692, 0.942, 25.61], [1.571, 4.506, 26.193], [1.566, 4.474, 28.142], [3.133, 3.608, 28.712], [3.167, 3.592, 25.547]]}, "superlattice_after_relaxing": {"cell_A": [[6.254, 0.0, 0.0], [-3.127, 5.416, 0.0], [0.0, 0.0, 29.973]], "symbols": ["Al", "N", "Al", "N", "Al", "N", "Al", "N", "Al", "N", "Al", "N", "Al", "N", "Al", "N", "Al", "N", "Al", "N", "Al", "N", "Al", "N", "Al", "N", "Al", "N", "Al", "N", "Al", "N", "Al", "N", "Al", "N", "Al", "N", "Al", "N", "Al", "N", "Al", "N", "Al", "N", "Al", "N", "Al", "N", "Al", "N", "Al", "N", "Ga", "N", "Al", "N", "Al", "N", "Al", "N", "Ga", "N", "Al", "N", "Ga", "N", "Al", "N", "Ga", "N", "Ga", "N", "Al", "N", "Al", "N", "Al", "N", "Al", "N", "Al", "N", "Al", "N", "Al", "N", "Al", "N", "Ga", "N", "Ga", "N", "Al", "N"], "positions_A": [[0.007, 1.808, 1.223], [0.005, 1.807, 3.119], [1.564, 0.902, 3.701], [1.565, 0.903, 0.622], [-0.0, 1.805, 6.173], [-0.0, 1.806, 8.069], [1.564, 0.903, 8.647], [1.564, 0.902, 5.596], [0.001, 1.805, 11.124], [0.001, 1.804, 13.019], [1.563, 0.901, 13.605], [1.563, 0.903, 10.541], [-1.562, 4.515, 1.214], [-1.563, 4.515, 3.113], [0.001, 3.611, 3.698], [-0.002, 3.609, 0.629], [-1.563, 4.513, 6.175], [-1.563, 4.513, 8.07], [0.001, 3.611, 8.65], [0.0, 3.611, 5.593], [-1.564, 4.515, 11.122], [-1.564, 4.516, 13.015], [-0.005, 3.61, 13.598], [0.001, 3.611, 10.546], [3.122, 1.808, 1.226], [3.124, 1.807, 3.12], [4.692, 0.902, 3.692], [4.691, 0.905, 0.686], [3.128, 1.805, 6.173], [3.128, 1.806, 8.069], [4.691, 0.903, 8.65], [4.691, 0.903, 5.59], [3.126, 1.805, 11.124], [3.125, 1.804, 13.019], [4.69, 0.906, 13.602], [4.69, 0.902, 10.546], [1.564, 4.506, 1.219], [1.564, 4.51, 3.116], [3.128, 3.612, 3.698], [3.131, 3.608, 0.632], [1.564, 4.514, 6.173], [1.564, 4.514, 8.069], [3.127, 3.611, 8.65], [3.128, 3.611, 5.594], [1.563, 4.514, 11.129], [1.563, 4.514, 13.027], [3.131, 3.61, 13.598], [3.126, 3.611, 10.546], [0.003, 1.807, 16.093], [0.034, 1.827, 17.993], [1.563, 0.902, 18.599], [1.562, 0.9, 15.509], [0.006, 1.807, 21.097], [0.005, 1.805, 22.984], [1.564, 0.898, 23.647], [1.565, 0.902, 20.504], [-1.564, 4.515, 16.101], [-1.564, 4.514, 18.01], [-0.008, 3.61, 18.61], [-0.039, 3.592, 15.489], [-1.567, 4.513, 21.093], [-1.599, 4.496, 22.992], [-0.005, 3.612, 23.638], [-0.003, 3.611, 20.513], [3.122, 1.807, 16.092], [3.091, 1.827, 17.989], [4.688, 0.911, 18.617], [4.69, 0.943, 15.497], [3.119, 1.811, 21.107], [3.121, 1.845, 23.004], [4.689, 0.904, 23.636], [4.687, 0.904, 20.573], [1.562, 4.51, 16.097], [1.562, 4.475, 18.049], [3.132, 3.608, 18.607], [3.163, 3.592, 15.489], [1.566, 4.505, 21.105], [1.598, 4.49, 23.009], [3.131, 3.61, 23.634], [3.128, 3.608, 20.506], [0.005, 1.806, 26.188], [0.036, 1.827, 28.085], [1.565, 0.903, 28.687], [1.564, 0.899, 25.62], [-1.568, 4.51, 26.188], [-1.566, 4.512, 28.1], [-0.006, 3.609, 28.7], [-0.036, 3.591, 25.6], [3.125, 1.812, 26.176], [3.092, 1.831, 28.077], [4.69, 0.911, 28.702], [4.692, 0.941, 25.605], [1.572, 4.506, 26.184], [1.567, 4.472, 28.139], [3.135, 3.608, 28.706], [3.167, 3.591, 25.54]]}, "run_times": ["r²SCAN+rVV10 relaxation of a strained layer in VASP, 2 runs (4 to 32 atoms): 93 to 1,150 s each on 16 vCPUs (AMD EPYC, Intel Xeon).", "r²SCAN and HSE06 levels of a strained layer in VASP, 2 runs (4 to 32 atoms): 131 to 1,750 s each on 16 vCPUs (AMD EPYC).", "r²SCAN levels of a strained layer, without and with spin–orbit coupling, in VASP, 2 runs (4 to 32 atoms): 33 to 754 s each on 16 vCPUs (AMD EPYC, Intel Xeon).", "r²SCAN relaxation of the superlattice in VASP, 2 runs (96 atoms): 759 to 1,416 s each on 60 vCPUs (Intel Xeon)."]}